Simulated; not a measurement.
{"step": "CH2CHCH2* → CH2CHCH* + H*", "face": "RhAl(110)", "about": "Part of a network of reactions for the thermal atomic layer deposition of RhAl on itself. The slab was cut from the crystal at rev-vdW-DF2's lattice (a = 2.990 Å), and is 6.4 Å thick, with its lowest 50% of atoms held and Al and Rh outermost. In rev-vdW-DF2 it had the lowest surface energy of 8 endings of 5 low-index faces that aren't polar, each in its smallest cell, at chemical potentials midway between those of the film's equilibria with its two neighbouring solids. In rev-vdW-DF2's tests of this slab with Cl, CO and an adatom, a finer k-mesh than the energies' moved an energy of adsorption by up to 0.04 eV (2.3%), a wider cell (where the site was the same) by 0.009 eV (0.5%), and more held layers by 0.06 eV (3.7%), where the percentages are of those energies' mean size.", "method": "Plane-wave PAW DFT in our DFT code. rev-vdW-DF2 made the structures and vibrations, from starts that learned potentials proposed, and r²SCAN+rVV10, optB88-vdW and RPBE are single points on those structures. optB88-vdW is close kin to rev-vdW-DF2, so their agreement shows little, and RPBE has no dispersion, so it binds large fragments too weakly. A star marks what is adsorbed. Each fragment is alone in its cell on a clean face, where a film that grows is crowded and rough. Energies are electronic, with no zero-point energy unless they say so. The slab is Al32Rh32, with its lowest 32 atoms held, in a cell of 1.01 nm² by 22.5 Å, with a dipole correction. Its k-mesh is 2×2 shifted for structures and 3×3 for energies, which are extrapolated from a Gaussian smearing of 0.2 eV. Each energy had a search for lower electronic states. rev-vdW-DF2's also tested for a magnet, and the other methods have spin only where it found one. Wavenumbers are with the slab held still, so by the reduced mass the stretch of a bond to one of its atoms is too low, by up to about half where that atom is much the lighter. Reactants and products are each at their lowest found, and apart, from runs that aren't among those timed here. Atoms count as bonded within 1.22 times the sum of their covalent radii plus 0.1 Å, and hollows of different stacking aren't told apart.", "search": "The learned potential PET-MAD began 18 scans and 40 guesses with the bonds half made, and refined the lowest, which it also tried at 24 other places. Another learned potential climbed from 32 copies of the lowest tops. DFT tried 4 of the lowest paths, and a lower one may exist. Moves between sites and conformers are taken to be faster than the step. One calculator jumped between all these structures, which is the likely cause of any warning on its trajectory's energy.", "known_errors": ["Against 15 barriers of small molecules on Ru, Rh, Ir and NiAl, derived from measurements (three are those of functionals that match molecular beams, one of them RPBE), the mean absolute error was 0.41 eV (46% of the mean size) in rev-vdW-DF2, 0.50 (55%) in r²SCAN+rVV10, 0.35 (39%) in optB88-vdW and 0.16 (18%) in RPBE. On average rev-vdW-DF2 put the 7 from the gas 0.56 eV (77%) too low, the 5 splittings on the surface 0.29 eV (31%) too low and the 3 recombinations 0.28 eV (22%) too high. In rev-vdW-DF2, 29 differences between them of over 0.2 eV (0.87 on average) were 58% off, and 86% had the right sign. So rev-vdW-DF2 missed our pass mark (0.2 eV and 25%, with differences under 50% off and 85% right in sign). RPBE met it. Trends between faces are barely tested. No measured case had a halogen, a precursor or a large ligand, or was on Mo or a silicide.", "A random 162 steps were searched again on PET-MAD alone, about three times as hard and from another seed. In rev-vdW-DF2 its top was over 0.1 eV lower (about 14% of a typical barrier) in 24, and that much higher in 11. Only 10 of the lower ones were converged saddles that lead to the products, and those were at most 0.5 eV lower.", "As a test of the program alone, VASP made r²SCAN+rVV10 single points on the same structures for 1099 steps of smaller fragments without spin. Its barriers differed from our DFT code's by a mean 0.004 eV (0.6% of their mean size), and by at most 0.03."], "outcome": "The top is a saddle that was converged on DFT's forces, with a negative curvature along its mode. DFT relaxations from its two sides gave the structures before and after it. Those could stop at 0.05 eV/Å, so either may be a shelf and no true minimum.", "top_above_the_reactants_eV": {"rev-vdW-DF2": 1.05, "r²SCAN+rVV10": 1.0, "optB88-vdW": 1.13, "RPBE": 1.18, "range": "0.18 eV, 17% of their mean size (0.13 eV without RPBE)"}, "reaction_energy_eV": {"rev-vdW-DF2": 0.54, "r²SCAN+rVV10": 0.45, "optB88-vdW": 0.61, "RPBE": 0.67, "range": "0.22 eV, 39% of their mean size (0.16 eV without RPBE)", "signs": "agree"}, "rates": {"about": "By transition-state theory, at kT/h over the highest in free energy of the top and the two sides, with no tunnelling, diffusion or count of equivalent paths. Where two fragments meet, a constant is per site, and is to be multiplied by both coverages. The adsorbate's atoms vibrate harmonically on a rigid slab, with imaginary modes and those under 50 cm⁻¹ raised to that, which understates the entropy of what is loosely bound.", "°C": [200, 300, 400], "forward": {"rev-vdW-DF2_zero_point_change_to_the_top_eV": -0.17, "rev-vdW-DF2_prefactor_over_the_top_at_300_°C_per_s": "3.4e+12", "log10_rate_constant_per_s": {"rev-vdW-DF2": [3.1, 4.8, 6.0], "r²SCAN+rVV10": [3.7, 5.3, 6.4], "optB88-vdW": [2.3, 4.1, 5.4], "RPBE": [1.8, 3.7, 5.1], "range": [1.9, 1.6, 1.3], "range_without_RPBE": [1.4, 1.2, 1.0]}}, "backward": {"rev-vdW-DF2_zero_point_change_to_the_top_eV": 0.01, "rev-vdW-DF2_prefactor_over_the_top_at_300_°C_per_s": "8.5e+12", "log10_rate_constant_per_s": {"rev-vdW-DF2": [7.3, 8.3, 9.0], "r²SCAN+rVV10": [6.9, 7.9, 8.7], "optB88-vdW": [7.2, 8.3, 9.0], "RPBE": [7.3, 8.4, 9.1], "range": [0.4, 0.5, 0.4], "range_without_RPBE": [0.4, 0.4, 0.3]}}}, "in_rev-vdW-DF2": {"apart": {"CH2CHCH2*": "C to 1 Rh (×3)", "CH2CHCH*": "C to 1 Al and 1 Rh (×2); C to 1 Al", "H*": "H to 1 Al and 2 Rh"}, "along_the_path": {"before": {"eV_against_the_top_on_the_structures_mesh": -0.66, "parting_C1–H2_Å": 1.09, "bonded": "C to 1 Al (×2); C to 1 Rh"}, "top": {"eV_against_the_top_on_the_structures_mesh": 0.0, "parting_C1–H2_Å": 1.65, "bonded": "C to 1 Al and 1 Rh (×2); H to 1 Rh; C to 1 Al"}, "after": {"eV_against_the_top_on_the_structures_mesh": -0.25, "parting_C1–H2_Å": 2.43, "bonded": "C to 1 Al and 1 Rh (×2); H to 1 Al and 1 Rh; C to 1 Al"}}, "at_the_top": {"bonds_to_the_slab_Å": {"C1–Rh(s)": [2.12], "C1–Al(s)": [2.21], "H2–Rh(s)": [1.63], "C4–Al(s)": [2.41], "C6–Rh(s)": [2.3], "C6–Al(s)": [2.42]}, "own_bonds_Å": {"C1–H3": 1.1, "C1–C4": 1.39, "C4–H5": 1.1, "C4–C6": 1.46, "C6–H7": 1.1, "C6–H8": 1.12}, "bader_charge_e": -0.79, "bader_charges_e": {"C1": -0.46, "H2": -0.01, "H3": 0.04, "C4": -0.12, "H5": 0.05, "C6": -0.3, "H7": 0.05, "H8": -0.03}, "work_function_eV": {"clean": 5.05, "with_it": 4.4}, "d_band_centre_of_the_bonded_atoms_when_clean_eV": -1.61, "largest_move_of_a_slab_atom_Å": 0.18, "wavenumbers_cm-1": "786i 114 176 220 296 383 407 447 553 658 774 888 966 1016 1065 1182 1257 1391 1423 1840 2788 2983 3007 3032", "structure_Å": "C1 0.00 0.00 1.65; H2 1.63 0.24 1.58; H3 -0.04 -0.98 2.13; C4 -0.87 0.94 2.18; H5 -1.60 0.59 2.92; C6 -0.92 2.36 1.83; H7 -1.62 2.95 2.44; H8 0.08 2.83 2.00; Al(s) -1.36 0.23 -0.07; Rh(s) 1.30 0.21 -0.01; Al(s) 0.48 2.71 -0.11; Rh(s) -2.09 2.73 -0.10"}}, "run_times": ["a search for a fragment's poses with the learned potential PET-MAD (72 atoms): 221 s on 16 vCPUs (AMD EPYC).", "a search for a step's saddles with the learned potential PET-MAD (72 atoms): 904 s on 16 vCPUs (Intel Xeon).", "rev-vdW-DF2 search for a saddle and its ends in our DFT code, with the learned potential PET-MAD choosing the steps, 2 runs (72 atoms): 793 to 1,050 s each on 16 vCPUs (AMD EPYC, Intel Xeon).", "rev-vdW-DF2 relaxation of a slab in our DFT code (64 atoms): 21 s on 16 vCPUs (AMD EPYC).", "rev-vdW-DF2 single point on a slab in our DFT code, with a search for lower electronic states, 3 runs (64 to 72 atoms): 12 to 139 s each on 16 vCPUs (AMD EPYC).", "r²SCAN+rVV10 single point on a slab in our DFT code, with a search for lower electronic states, 2 runs (64 to 72 atoms): 55 to 73 s each on 16 vCPUs (AMD EPYC).", "optB88-vdW single point on a slab in our DFT code, with a search for lower electronic states, 2 runs (64 to 72 atoms): 19 to 30 s each on 16 vCPUs (AMD EPYC).", "RPBE single point on a slab in our DFT code, with a search for lower electronic states, 2 runs (64 to 72 atoms): 16 to 22 s each on 16 vCPUs (AMD EPYC).", "searches for saddles and their ends with a learned potential, and not DFT (72 atoms): 13 s on one shared H100.", "rev-vdW-DF2 force constants of an adsorbate by finite differences in our DFT code, 2 runs (72 atoms): 263 to 445 s each on 16 vCPUs (AMD EPYC, Intel Xeon)."]}